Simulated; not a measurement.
{"material": "P4/mmm CuAu(101) on Cmc2₁ MoP₂(010)", "family": "joints between two conductors", "design": {"substrate": "MoP2", "film": "CuAu", "fit": 1}, "method": "One abrupt interface between two stoichiometric slabs in vacuum, at 0 K, with the film strained to the substrate. Indices are on the axes of each space group's standard setting. Each crystal was relaxed beforehand in r²SCAN+rVV10 in VASP. The learned potential PET-MAD ranked its faces and endings, and with D3 chose the arrangement, and but for magnetic metals and some other magnets set the film's thinning and inner displacements and each slab's far face, which DFT holds as they are. r²SCAN+rVV10 in our DFT code (PAW, 480 eV, dipole correction) relaxed up to 6 Å on each side of the interface, and the same atoms of each slab alone, for up to three pairs of endings. The values are those of the pair with the highest work of separation less the cost of its two cuts, which is the potential's less what the bare slabs gain in DFT.", "check_against_measurements": {"summary": "The works were compared with published values for 30 pairs. The 6 pairs of solid elements, whose values rest on estimated surface energies, were 0.27 J/m² off (root mean square), but the 24 of a metal on a carbide, nitride or boride, mostly measured as liquid drops and then raised by 28% (the median by which the solid metals' calculated surface energies exceed their liquids' measured surface tensions), were 1.3 J/m² too high on average, and their differences hardly beat predicting none (1.15 against 1.26 J/m²). The work functions of 41 faces, nearly all of elements, were 0.31 eV off, and 0.11 eV too low on average. Works between other compounds, and the distance, are unchecked. About a fifth of the library was added after this comparison: most of its magnets, ordered alloys and semimetals, every crystal of over 24 atoms, and those with Pr, Nd or a noble gas.", "properties": {"work of separation": {"bar": "missed, with an error in a change of 1.18 J/m², against a bar of 0.45 and 1.44 for predicting no change", "least_change_taken_as_resolved": "1.45 J/m²"}, "contact potential": {"bar": "missed, with an error in a change of 0.41 eV, against a bar of 0.30 and 0.82 for predicting no change", "least_change_taken_as_resolved": "0.45 eV"}}}, "warnings": ["Nothing tests how far the two crystals would react in time, or whether this interface could be grown. Other faces, endings or oxygen contents can give very different values."], "caution": "Some of these results are doubtful; see the notes after them.", "substrate": {"formula": "MoP2", "space_group": "Cmc2_1", "face": "(010)", "cells_in_the_ending": 1, "outer_planes_before_relaxing": "P, MoP at 1.3 Å", "on_the_relaxed_bare_face": "each element's outermost atom lies at a depth of 0.0 Å for P and 1.3 Å for Mo", "bare_work_function_eV": 4.91}, "film": {"formula": "CuAu", "space_group": "P4/mmm", "face": "(101)", "cells_in_the_ending": 1, "outer_planes_before_relaxing": "CuAu, CuAu at 2.2 Å", "on_the_relaxed_bare_face": "each element's outermost atom lies at a depth of 0.0 Å for Au and 0.1 Å for Cu", "note": "The lattice lengths are the unstrained crystal's, and the bare levels the strained film's.", "bare_work_function_eV": 4.99}, "fit": "6 cells of CuAu(101) on 5 of MoP₂(010), with [010] along [10-1], in 78.7 Å² and 162 atoms; the film is strained by +2.6% and −1.6% in the plane and −0.7% along its normal", "values": {"work_of_separation_J_per_m2": 1.87, "shortest_distance_across_A": 2.21, "contact_potential_eV": 0.08}, "standard_errors": {}, "definitions": {"work_of_separation_J_per_m2": "The energy to part the interface into two relaxed slabs, with the film still strained.", "shortest_distance_across_A": "The shortest distance between an atom of the substrate and one of the film.", "contact_potential_eV": "The film's work function less the substrate's, on the bare faces that join."}, "search": ["the learned potential PET-MAD, with D3's dispersion, relaxed 32 placings, and has a work of separation of 2.07 J/m² for this one", "MoP₂ ends, before relaxing and in one cell of its face, in P, MoP at 1.3 Å", "CuAu ends, before relaxing and in one cell of its face, in CuAu, CuAu at 2.2 Å", "CuAu's (101) is (111) on the fcc-like axes that are often used for it"], "other_endings": [], "bonding": "shortest distance across 2.21 Å (Cu–P, the film's atom first); contacts within 1.17 times their covalent radii and 0.7 Å of both atoms' shortest: Cu–P 10.2 per nm² at 2.21–2.75 Å, Au–P 7.6 per nm² at 2.39–2.75 Å, Cu–Mo 2.5 per nm² at 2.93–3.06 Å, Au–Mo 3.8 per nm² at 2.98–3.15 Å", "structure": {"cell_A": [[3.156, 4.99, 0.0], [-12.623, 4.99, 0.0], [0.0, 0.0, 43.2]], "symbols": "P Mo P P Mo P P Mo P P Mo P P Mo P P Mo P P Mo P P Mo P P Mo P P Mo P P Mo P P Mo P P Mo P P Mo P P Mo P P Mo P P Mo P P Mo P P Mo P P Mo P P Mo P P Mo P P Mo P P Mo P P Mo P P Mo P P Mo P P Mo P P Mo P P Mo P Cu Au Cu Au Cu Au Cu Au Cu Au Cu Au Cu Au Cu Au Cu Au Cu Au Cu Au Cu Au Cu Au Cu Au Cu Au Cu Au Cu Au Cu Au Cu Au Cu Au Cu Au Cu Au Cu Au Cu Au Cu Au Cu Au Cu Au Cu Au Cu Au Cu Au Cu Au Cu Au Cu Au Cu Au Cu Au Cu Au", "substrate_atoms": 90, "positions_from_the_learned_potential_A": [[-7.9, 8.58, 7.37], [-9.47, 9.96, 8.72], [-7.89, 6.9, 8.77], [-11.05, 4.4, 10.46], [-9.47, 7.48, 10.69], [-7.9, 6.0, 11.89], [-9.47, 8.47, 12.99], [-11.04, 4.99, 14.18], [-9.47, 6.89, 14.45], [-9.47, 4.4, 16.0], [-7.89, 7.48, 16.27], [-9.47, 5.97, 17.47], [-7.9, 8.49, 18.55], [3.15, 4.98, 19.76], [-7.9, 6.88, 19.98], [-7.91, 9.32, 21.58], [-6.3, 7.49, 21.71], [-7.83, 6.1, 22.99], [-7.9, 3.59, 7.37], [-9.47, 4.97, 8.72], [-4.74, 6.9, 8.77], [-7.89, 4.4, 10.46], [-6.32, 7.48, 10.69], [-4.74, 6.0, 11.89], [-6.31, 8.47, 12.99], [-7.89, 4.99, 14.18], [-6.31, 6.89, 14.45], [-6.31, 4.4, 16.0], [-4.73, 7.48, 16.27], [-6.31, 5.97, 17.47], [-7.89, 3.51, 18.55], [-9.47, 4.99, 19.76], [-4.73, 6.89, 19.97], [-7.89, 4.38, 21.61], [-6.31, 2.5, 21.71], [-4.73, 6.14, 22.97], [-4.74, 3.59, 7.37], [-6.31, 4.97, 8.72], [-4.74, 1.91, 8.77], [-4.74, 4.4, 10.46], [-3.16, 7.48, 10.69], [-1.58, 6.0, 11.89], [-6.31, 3.48, 12.99], [-4.73, 4.99, 14.18], [-3.16, 6.89, 14.45], [-3.16, 4.4, 16.0], [-4.73, 2.49, 16.27], [-3.16, 5.97, 17.47], [-4.72, 3.5, 18.56], [-6.3, 5.0, 19.76], [-4.7, 1.9, 19.99], [-4.73, 4.37, 21.62], [-3.14, 2.47, 21.78], [-1.64, 6.11, 22.99], [1.57, 3.59, 7.37], [-0.0, 4.97, 8.72], [-11.05, 6.9, 8.77], [1.57, 4.4, 10.46], [-0.0, 2.49, 10.69], [-11.05, 6.0, 11.89], [0.0, 3.48, 12.99], [1.58, 4.99, 14.18], [0.0, 1.9, 14.45], [-9.47, 9.39, 16.0], [-11.04, 7.48, 16.27], [0.0, 0.98, 17.47], [1.57, 3.49, 18.56], [-0.0, 4.97, 19.77], [-11.07, 6.88, 20.0], [1.57, 4.3, 21.6], [-9.47, 7.44, 21.76], [-11.01, 5.99, 22.99], [-1.58, 3.59, 7.37], [-3.16, 4.97, 8.72], [-1.58, 1.91, 8.77], [-1.58, 4.4, 10.46], [-3.16, 2.49, 10.69], [-1.58, 1.01, 11.89], [-3.16, 3.48, 12.99], [-1.58, 4.99, 14.18], [-3.16, 1.9, 14.45], [-0.0, 4.4, 16.0], [-1.58, 2.49, 16.27], [0.0, 5.97, 17.47], [-1.58, 3.49, 18.57], [-3.14, 4.99, 19.78], [-1.57, 1.89, 20.01], [-1.56, 4.35, 21.65], [-0.01, 2.43, 21.8], [-1.63, 0.98, 22.98], [-2.91, 5.61, 35.74], [-5.55, 5.62, 35.83], [-4.92, 6.96, 33.63], [-3.87, 4.47, 33.56], [-3.26, 5.83, 31.41], [-5.89, 5.83, 31.41], [-5.33, 7.29, 29.23], [-4.35, 4.77, 29.19], [-3.74, 6.3, 27.04], [-6.38, 6.15, 27.12], [-6.05, 7.36, 24.62], [-4.76, 4.95, 25.03], [0.77, 3.11, 35.74], [-1.87, 3.13, 35.83], [-1.24, 4.47, 33.63], [-0.19, 1.98, 33.56], [0.42, 3.33, 31.41], [-2.21, 3.33, 31.41], [-1.73, 4.68, 29.21], [-0.58, 2.23, 29.26], [-0.24, 3.59, 27.03], [-2.88, 3.72, 26.94], [-2.16, 5.27, 24.98], [-1.29, 2.83, 24.68], [-8.17, 5.61, 35.74], [-10.81, 5.62, 35.83], [-10.18, 6.96, 33.63], [-9.13, 4.47, 33.56], [-8.52, 5.83, 31.41], [-11.15, 5.83, 31.41], [-10.59, 7.29, 29.19], [-9.61, 4.77, 29.2], [-9.03, 6.27, 27.03], [-11.65, 6.16, 27.05], [1.32, 2.54, 24.7], [-10.04, 4.87, 24.99], [-4.49, 3.11, 35.74], [-7.13, 3.13, 35.83], [-6.5, 4.47, 33.63], [-2.29, 6.97, 33.56], [-4.84, 3.33, 31.41], [-7.47, 3.33, 31.41], [-6.99, 4.68, 29.2], [-2.7, 7.21, 29.27], [-5.52, 3.57, 27.06], [-8.15, 3.68, 26.95], [-7.48, 5.19, 24.98], [-6.56, 2.76, 24.72], [-0.81, 0.62, 35.74], [-0.29, 5.62, 35.83], [-2.82, 1.97, 33.63], [1.39, 4.47, 33.56], [-1.16, 0.84, 31.41], [-0.63, 5.83, 31.41], [-3.21, 2.33, 29.23], [0.92, 4.77, 29.18], [-1.63, 1.34, 27.04], [-1.09, 6.16, 27.15], [-3.9, 2.46, 24.72], [0.54, 5.0, 25.02], [-6.59, 8.1, 35.74], [-9.23, 8.12, 35.83], [-8.6, 9.46, 33.63], [-7.55, 6.97, 33.56], [-6.94, 8.32, 31.41], [-9.57, 8.32, 31.41], [-9.08, 9.69, 29.19], [-7.97, 7.21, 29.27], [-7.61, 8.56, 27.08], [-10.21, 8.73, 26.94], [-0.04, 0.33, 24.68], [-8.73, 7.73, 24.77]], "relaxed_positions_A": [[-7.9, 8.58, 7.37], [-9.47, 9.96, 8.72], [-7.89, 6.9, 8.77], [-11.05, 4.4, 10.46], [-9.47, 7.48, 10.69], [-7.9, 6.0, 11.89], [-9.47, 8.47, 12.99], [-11.04, 4.99, 14.18], [-9.47, 6.89, 14.45], [-9.47, 4.4, 16.0], [-7.89, 7.48, 16.27], [-9.47, 5.97, 17.47], [-7.89, 8.5, 18.56], [3.15, 4.98, 19.78], [-7.9, 6.91, 20.0], [-7.92, 9.38, 21.6], [-6.3, 7.52, 21.75], [-7.82, 6.11, 23.01], [-7.9, 3.59, 7.37], [-9.47, 4.97, 8.72], [-4.74, 6.9, 8.77], [-7.89, 4.4, 10.46], [-6.32, 7.48, 10.69], [-4.74, 6.0, 11.89], [-6.31, 8.47, 12.99], [-7.89, 4.99, 14.18], [-6.31, 6.89, 14.45], [-6.31, 4.4, 16.0], [-4.73, 7.48, 16.27], [-6.31, 5.97, 17.47], [-7.89, 3.51, 18.56], [-9.47, 5.0, 19.79], [-4.73, 6.91, 20.0], [-7.89, 4.42, 21.62], [-6.32, 2.53, 21.76], [-4.73, 6.12, 22.98], [-4.74, 3.59, 7.37], [-6.31, 4.97, 8.72], [-4.74, 1.91, 8.77], [-4.74, 4.4, 10.46], [-3.16, 7.48, 10.69], [-1.58, 6.0, 11.89], [-6.31, 3.48, 12.99], [-4.73, 4.99, 14.18], [-3.16, 6.89, 14.45], [-3.16, 4.4, 16.0], [-4.73, 2.49, 16.27], [-3.16, 5.97, 17.47], [-4.72, 3.51, 18.57], [-6.31, 5.01, 19.79], [-4.71, 1.91, 20.02], [-4.73, 4.41, 21.62], [-3.15, 2.49, 21.8], [-1.63, 6.1, 23.0], [1.57, 3.59, 7.37], [-0.0, 4.97, 8.72], [-11.05, 6.9, 8.77], [1.57, 4.4, 10.46], [-0.0, 2.49, 10.69], [-11.05, 6.0, 11.89], [0.0, 3.48, 12.99], [1.58, 4.99, 14.18], [0.0, 1.9, 14.45], [-9.47, 9.39, 16.0], [-11.04, 7.48, 16.27], [0.0, 0.98, 17.47], [1.57, 3.49, 18.56], [-0.0, 4.98, 19.79], [-11.07, 6.9, 20.03], [1.57, 4.33, 21.6], [-9.45, 7.47, 21.79], [-10.99, 6.01, 23.02], [-1.58, 3.59, 7.37], [-3.16, 4.97, 8.72], [-1.58, 1.91, 8.77], [-1.58, 4.4, 10.46], [-3.16, 2.49, 10.69], [-1.58, 1.01, 11.89], [-3.16, 3.48, 12.99], [-1.58, 4.99, 14.18], [-3.16, 1.9, 14.45], [0.0, 4.4, 16.0], [-1.58, 2.49, 16.27], [0.0, 5.97, 17.47], [-1.58, 3.49, 18.57], [-3.14, 5.0, 19.8], [-1.57, 1.91, 20.03], [-1.55, 4.38, 21.65], [-0.02, 2.46, 21.83], [-1.64, 0.97, 23.0], [-2.82, 5.53, 35.77], [-5.46, 5.55, 35.86], [-4.82, 6.89, 33.66], [-3.77, 4.4, 33.59], [-3.17, 5.75, 31.44], [-5.8, 5.75, 31.44], [-5.27, 7.29, 29.27], [-4.34, 4.75, 29.2], [-3.71, 6.32, 27.07], [-6.35, 6.13, 27.18], [-6.07, 7.42, 24.67], [-4.79, 4.99, 25.08], [0.86, 3.04, 35.77], [-1.78, 3.05, 35.86], [-1.14, 4.39, 33.66], [-0.09, 1.9, 33.59], [0.52, 3.26, 31.44], [-2.11, 3.26, 31.44], [-1.7, 4.61, 29.22], [-0.52, 2.18, 29.3], [-0.26, 3.55, 27.06], [-2.91, 3.72, 26.94], [-2.18, 5.31, 25.01], [-1.34, 2.86, 24.67], [-8.08, 5.53, 35.77], [-10.72, 5.55, 35.86], [-10.08, 6.89, 33.66], [-9.03, 4.4, 33.59], [-8.43, 5.75, 31.44], [-11.06, 5.75, 31.44], [-10.53, 7.29, 29.23], [-9.6, 4.75, 29.2], [-9.0, 6.31, 27.06], [-11.63, 6.14, 27.1], [1.27, 2.54, 24.76], [-10.07, 4.89, 25.04], [-4.4, 3.04, 35.77], [-7.03, 3.05, 35.86], [-6.4, 4.39, 33.66], [-2.2, 6.89, 33.59], [-4.74, 3.26, 31.44], [-7.37, 3.26, 31.44], [-6.97, 4.61, 29.23], [-2.62, 7.16, 29.31], [-5.54, 3.54, 27.09], [-8.18, 3.69, 26.95], [-7.51, 5.28, 25.03], [-6.6, 2.84, 24.71], [-0.71, 0.54, 35.77], [-0.2, 5.55, 35.86], [-2.72, 1.9, 33.66], [1.49, 4.4, 33.59], [-1.06, 0.76, 31.44], [-0.54, 5.75, 31.44], [-3.15, 2.32, 29.26], [0.93, 4.75, 29.19], [-1.61, 1.36, 27.06], [-1.06, 6.14, 27.19], [-3.95, 2.5, 24.76], [0.51, 5.01, 25.06], [-6.5, 8.03, 35.77], [-9.14, 8.04, 35.86], [-8.51, 9.38, 33.66], [-7.46, 6.89, 33.59], [-6.85, 8.25, 31.44], [-9.48, 8.25, 31.44], [-9.06, 9.62, 29.22], [-7.9, 7.16, 29.32], [-7.63, 8.52, 27.11], [-10.23, 8.74, 26.95], [-0.07, 0.35, 24.71], [-8.79, 7.78, 24.72]], "largest_force_eV_per_A": 0.026}, "notes_on_the_results": {"warnings": ["The calculated cell of CuAu differs in shape from its measured one by over 5%, so the fit and the strains may not be the real crystal's."]}, "run_times": ["structure search with the learned potential PET-MAD and D3 (162 atoms): 195 s on 16 vCPUs (AMD EPYC).", "r²SCAN+rVV10 relaxation of a slab in our DFT code, 3 runs (72 to 162 atoms): 106 to 964 s each on 16 vCPUs (AMD EPYC).", "r²SCAN+rVV10 single point of a slab in our DFT code (162 atoms): 378 s on 60 vCPUs (Intel Xeon).", "r²SCAN+rVV10 single point of a slab in our DFT code, 2 runs (72 to 90 atoms): 210 to 238 s each on 16 vCPUs (AMD EPYC)."]}